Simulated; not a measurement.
{"formula": "Pa5Zr", "space_group": "C2/m", "property": "plasma frequency and Fermi velocity", "method": {"name": "r²SCAN", "program": "The DFT code and BoltzTraP2 26.3.1", "known_error": "In our tests on 28 metals, its plasma frequencies missed the measured ones by 13% in the median and were mostly too high, most of all in the magnets Fe and FeSn, at 1.7 and 2.6 times the measured."}, "notes": ["BoltzTraP2 interpolated the bands from 9182 irreducible k-points. The sums over the Fermi surface are at 300 K, without spin–orbit coupling. The plasma frequency is Drude's, unscreened. All electrons are taken to have one mean free path λ, which isn't calculated. Correlations that make electrons heavier are left out.", "In reality an actinide's 5f bands are much changed by spin–orbit coupling and by correlation, which are left out, so these figures are only a rough guide wherever those bands reach the Fermi level.", "The remaining notes are on the crystal's structure and ground state.", "Few compounds of Pa have been made, so a missing competing phase is likelier than usual.", "DFT can miss strong correlation in the 5f bands of protactinium, so the real states at the Fermi level may be quite different."], "structure": {"cell": {"a": 12.192, "b": 3.182, "c": 7.889, "beta": 108.41}, "sites": [["Pa", "2a", 0, 0, 0], ["Pa", "4i", 0.3278, 0, 0.6673], ["Pa", "4i", 0.3307, 0, 0.1621], ["Zr", "2c", 0, 0, 0.5]], "relaxed_in": "r²SCAN", "starting_structure": "a calculated one from the Alexandria database"}, "values": {"plasma_frequency_eV": 4.75, "rms_fermi_velocity_1e5_m_per_s": 3.44, "resistivity_times_mean_free_path_1e-16_ohm_m2": 8.29, "lowest_plasma_frequency_eV": 3.72, "highest_plasma_frequency_eV": 5.78, "resistivity_times_mean_free_path_along_best_axis_1e-16_ohm_m2": 6.36, "resistivity_times_mean_free_path_along_worst_axis_1e-16_ohm_m2": 11.3}, "ground_state": {"method": "r²SCAN", "program": "dft", "energy_above_hull_meV_per_atom": 14, "magnetic_order": "none"}, "notes_on_the_results": {"notes": ["The plasma frequency is 5.78 eV along b, 4.53 at 17° from [101] and 3.72 at 8° from [10−1], with a root mean square of 4.75. On their own k-mesh, these sums have 1.77 states per eV and atom at the Fermi level.", "The resistivity times λ is 6.36 × 10⁻¹⁶ Ω m² along b, 8.61 at 15° from [101] and 11.3 at 11° from [10−1], with a harmonic mean of 8.29."]}, "run_times": {"this_property": ["r²SCAN single point with band energies (6 atoms, 288 k-points, bands at 138 k-points): 39 s on 4 vCPUs (Intel Xeon).", "r²SCAN single point with band energies, 14 runs (6 atoms, 288 k-points): from 15 s (bands at 320 k-points) to 58 s (bands at 1,530 k-points) on 16 vCPUs (Intel Xeon), summing to 7.2 min.", "BoltzTraP2, band interpolation and Boltzmann transport, 3 runs (6 atoms, 12 bands): from 5 s (138 irreducible k-points) to 9 s (1,006 irreducible k-points) on 4 vCPUs (Intel Xeon), summing to 21 s.", "BoltzTraP2, band interpolation and Boltzmann transport, 2 runs (6 atoms, 12 bands): 24 s (3,172 irreducible k-points) and 4.5 min (9,182 irreducible k-points) on 32 vCPUs (AMD EPYC).", "Together these used 4.6 vCPU-hours."]}}